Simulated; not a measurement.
{"conductor": "IrAl (CsCl type)", "boundary": "Σ17 (530)[001] symmetric tilt boundary", "disorientation_deg": 28.1, "series": ["The resistance of grain boundaries in IrAl (CsCl type): symmetric tilt about [001]", "The resistance of the Σ17 (530)[001] symmetric tilt boundary in cubic conductors"], "method": "Landauer transmission at zero bias between two semi-infinite perfect crystals, from plane-wave PAW DFT in our DFT code, in r²SCAN, PBEsol, LAK (the meta-GGA of Lebeda, Aschebrock and Kümmel) and PBEsol+SOC (with spin–orbit coupling), all on one structure. The junction's potential comes from a slab of 220 atoms, with about 15 Å or more of each crystal, k-points that span 57 Å or more, Fermi–Dirac occupations at 300 K and no search for lower electronic states. Each crystal's potential comes from a bulk run of its own. The plane waves fade out smoothly around 570 eV in r²SCAN, 330 eV in PBEsol, 570 eV in LAK and 330 eV in PBEsol+SOC. The conductance per area, G, is averaged over the electrons' energies at 300 K, with the atoms at rest, and is summed over 566 inequivalent k-points in r²SCAN, which the program refined. With G₁ and G₂ the perfect crystals' ballistic conductances, the specific resistance is 1/G − (1/G₁ + 1/G₂)/2, a formula that takes the arriving electrons' directions to be randomised. 1 fΩ m² is 10⁻¹⁵ Ω m². In r²SCAN, PBEsol, LAK and PBEsol+SOC we left out the program's second self-consistent run, at 300 K and on refined k-points.", "structure_found_by": "The clean boundary is flat, ordered and at 0 K. 702 trials on interatomic potentials, ranked by the learned potential PET-MAD, proposed its forms, at the crystal's own composition. r²SCAN relaxed the best in a periodic bicrystal, whose boundaries are about 15 Å apart, and this is the lowest that ended soundly, or the simplest that ties with it. It was then set between two perfect crystals at r²SCAN's lattice, which were held at the offset of that bicrystal's grains, and r²SCAN relaxed the 27 Å between them again, in a slab with about 7 Å or more of each.", "tests": "On 15 ordered grain boundaries in 11 conductors, 25 Å of each crystal in the slab changed the resistance by at most 0.5%. Relaxing a region about 10 Å thicker around each of those boundaries changed its resistance by at most 2%. As a second code, SIESTA with TBtrans repeated 200 of our smaller ordered boundaries in PBEsol, on the same structures and by the same formula. Of those, 95 had a guest, and 183 were drawn at random. It gave no result on 2 more. Our DFT code's whole resistance differed from SIESTA's by a median 1.3%, and by at most 20%.", "lab_check": "We found no usable measurement of the resistance of a boundary or fault in such a compound. On elemental metals' clean boundaries this method missed its lab check, as in earlier studies, since real polycrystals resisted up to several times as much.", "doubts": ["Some of these results are doubtful; see the notes after them."], "results": {"r²SCAN": {"specific_resistance_fOhm_m2": 9.35, "conductance_per_fOhm_m2": 0.07959, "perfect_crystal's_ballistic_conductance_per_fOhm_m2": 0.311, "percent_of_channels_reflected": 74.4, "program's_estimate_of_the_k_sum's_error_in_the_conductance_percent": 0.8}, "PBEsol": {"specific_resistance_fOhm_m2": 8.17, "conductance_per_fOhm_m2": 0.0891, "perfect_crystal's_ballistic_conductance_per_fOhm_m2": 0.327, "percent_of_channels_reflected": 72.8, "program's_estimate_of_the_k_sum's_error_in_the_conductance_percent": 0.7}, "LAK": {"specific_resistance_fOhm_m2": 11.8, "conductance_per_fOhm_m2": 0.06498, "perfect_crystal's_ballistic_conductance_per_fOhm_m2": 0.282, "percent_of_channels_reflected": 77.0, "program's_estimate_of_the_k_sum's_error_in_the_conductance_percent": 0.8}, "PBEsol+SOC": {"specific_resistance_fOhm_m2": 9.64, "conductance_per_fOhm_m2": 0.07766, "perfect_crystal's_ballistic_conductance_per_fOhm_m2": 0.309, "percent_of_channels_reflected": 74.9, "program's_estimate_of_the_k_sum's_error_in_the_conductance_percent": 0.8}}, "range_across_methods_as_percent_of_their_mean": 37.7, "resistivity_that_one_such_boundary_across_a_line_every_10_nm_would_add_uOhm_cm": {"r²SCAN": 93.5, "PBEsol": 81.7, "LAK": 118, "PBEsol+SOC": 96.4}, "copper_calculated_likewise": {"boundary": "Σ5 (210)[001] symmetric tilt boundary", "specific_resistance_fOhm_m2": {"r²SCAN": 0.142, "PBEsol": 0.14, "LAK": 0.146}, "this_boundary's_over_that": {"r²SCAN": 66, "PBEsol": 58, "LAK": 81}}, "the_boundary": {"about": "In r²SCAN, for the clean boundary in the periodic bicrystal. A bond joins unlike atoms within 3.24 Å. An atom is disturbed if its neighbours lie, as a root mean square, over a tenth of the shortest bond from their places in either grain.", "lattice_constants_A": [2.994, 2.994, 2.994], "energy_J_m2": 1.499, "excess_volume_A3_per_A2": 0.42, "repeat's_area_A2": 52.3, "the_boundary's_plane_is": "no mirror or glide plane", "disturbed_atoms_per_nm2": 38.3, "net_bonds_missing_per_nm2": 15.3, "shortest_distances_A": {"bicrystal": {"Al–Al": 2.54, "Al–Ir": 2.46, "Ir–Ir": 2.7}, "bulk": {"Al–Al": 2.99, "Al–Ir": 2.59, "Ir–Ir": 2.99}}}, "its_electrons": {"method": "r²SCAN", "percent_reflected_at_0.15_eV_below_the_Fermi_level_at_it_and_0.15_eV_above": [75, 74, 75], "least_and_most_Bader_charge_e": {"between_the_crystals": {"Al": [2.09, 2.34], "Ir": [-2.74, -1.87]}, "in_the_lower_crystal": {"Al": 2.33, "Ir": -2.32}}}, "structure": {"repeat_in_the_plane_A": [[2.9936, 0.0, 0.0], [0.0, 17.4555, 0.0]], "lower_crystal": {"fills_the_heights_below_A": 1.474, "vectors_A": [[2.9936, 0.0, 0.0], [0.0, 17.4555, 0.0], [0.0, -6.6742, 0.5134]], "atoms_A": [["Ir", 0.0, 13.197, 5.325], ["Al", 1.497, 12.683, 7.378]]}, "atoms_between_A": [["Al", 1.497, 16.275, 1.719], ["Ir", 0.0, 7.558, 1.742], ["Al", 1.497, 9.615, 2.243], ["Ir", 0.0, 0.876, 2.24], ["Al", 1.497, 2.936, 2.746], ["Ir", 0.0, 11.663, 2.768], ["Al", 1.497, 13.713, 3.271], ["Ir", 0.0, 4.994, 3.268], ["Al", 1.497, 7.056, 3.782], ["Ir", 0.0, 15.769, 3.777], ["Al", 1.497, 0.369, 4.286], ["Ir", 0.0, 9.111, 4.308], ["Al", 1.497, 11.156, 4.84], ["Ir", 0.0, 2.425, 4.789], ["Al", 1.497, 4.484, 5.319], ["Ir", 0.0, 13.205, 5.327], ["Al", 1.497, 15.26, 5.827], ["Ir", 0.0, 6.549, 5.819], ["Al", 1.497, 8.611, 6.372], ["Ir", 0.0, 17.317, 6.326], ["Al", 1.497, 1.924, 6.85], ["Ir", 0.0, 10.655, 6.898], ["Al", 1.497, 12.688, 7.416], ["Ir", 0.0, 3.971, 7.342], ["Al", 1.497, 6.048, 7.862], ["Ir", 0.0, 14.754, 7.862], ["Al", 1.497, 16.815, 8.39], ["Ir", 0.0, 8.111, 8.4], ["Ir", 0.0, 1.406, 8.875], ["Al", 1.497, 10.142, 9.033], ["Al", 1.497, 3.468, 9.445], ["Ir", 0.0, 12.199, 9.464], ["Ir", 0.0, 5.542, 9.84], ["Al", 1.497, 14.249, 9.92], ["Ir", 0.0, 16.302, 10.414], ["Al", 1.497, 7.618, 10.487], ["Al", 1.497, 0.941, 10.955], ["Ir", 0.0, 9.652, 11.063], ["Ir", 0.0, 2.963, 11.44], ["Al", 1.497, 11.602, 11.635], ["Al", 1.497, 5.085, 11.875], ["Ir", 0.0, 13.735, 11.942], ["Ir", 0.0, 7.09, 12.38], ["Al", 1.497, 15.823, 12.497], ["Ir", 0.0, 0.476, 12.977], ["Al", 1.497, 8.937, 13.554], ["Ir", 0.0, 4.631, 13.784], ["Ir", 0.0, 11.172, 13.798], ["Al", 1.497, 2.546, 13.869], ["Al", 1.497, 13.267, 13.909], ["Ir", 0.0, 15.157, 14.557], ["Al", 1.497, 17.135, 14.874], ["Ir", 0.0, 7.305, 15.082], ["Al", 1.497, 5.351, 15.644], ["Al", 1.497, 11.695, 15.952], ["Ir", 0.0, 3.256, 16.188], ["Ir", 0.0, 9.829, 16.512], ["Al", 1.497, 1.377, 16.764], ["Ir", 0.0, 16.731, 16.988], ["Al", 1.497, 14.548, 16.948], ["Al", 1.497, 7.859, 17.016], ["Ir", 0.0, 5.862, 17.709], ["Ir", 0.0, 12.566, 17.902], ["Al", 1.497, 3.81, 18.161], ["Al", 1.497, 10.473, 18.484], ["Ir", 0.0, 1.731, 18.744], ["Al", 1.497, 17.068, 19.07], ["Ir", 0.0, 8.424, 19.132], ["Ir", 0.0, 15.044, 19.51], ["Al", 1.497, 6.379, 19.681], ["Al", 1.497, 13.017, 19.978], ["Ir", 0.0, 4.298, 20.224], ["Ir", 0.0, 10.979, 20.597], ["Al", 1.497, 2.231, 20.728], ["Ir", 0.0, 0.149, 21.173], ["Al", 1.497, 8.94, 21.138], ["Al", 1.497, 15.535, 21.555], ["Ir", 0.0, 6.874, 21.717], ["Ir", 0.0, 13.511, 22.125], ["Al", 1.497, 4.808, 22.227], ["Al", 1.497, 11.477, 22.64], ["Ir", 0.0, 2.732, 22.752], ["Al", 1.497, 0.651, 23.208], ["Ir", 0.0, 9.428, 23.21], ["Al", 1.497, 7.378, 23.741], ["Ir", 0.0, 16.058, 23.689], ["Al", 1.497, 14.019, 24.18], ["Ir", 0.0, 5.309, 24.266], ["Al", 1.497, 3.239, 24.775], ["Ir", 0.0, 11.979, 24.725], ["Al", 1.497, 9.933, 25.25], ["Ir", 0.0, 1.173, 25.268], ["Al", 1.497, 16.57, 25.748], ["Ir", 0.0, 7.876, 25.784], ["Al", 1.497, 5.817, 26.301], ["Ir", 0.0, 14.529, 26.265], ["Al", 1.497, 12.487, 26.787], ["Ir", 0.0, 3.75, 26.805], ["Al", 1.497, 1.685, 27.32], ["Ir", 0.0, 10.434, 27.303], ["Al", 1.497, 8.381, 27.836], ["Ir", 0.0, 17.087, 27.816], ["Al", 1.497, 15.035, 28.334], ["Ir", 0.0, 6.319, 28.333]], "upper_crystal": {"fills_the_heights_above_A": 28.592, "vectors_A": [[-2.9936, 0.0, 0.0], [0.0, -17.4555, 0.0], [0.0, 6.6742, 0.5134]], "atoms_A": [["Ir", 2.994, 4.259, 20.121], ["Al", 1.497, 4.772, 22.175]]}}, "notes_on_the_results": {"doubts": ["In the transmission's longer slab r²SCAN leaves a force of 0.16 eV/Å on a relaxed atom."]}, "run_times": ["r²SCAN relaxation between two leads, in our DFT code (160 atoms): 229 s on 32 vCPUs (AMD EPYC).", "r²SCAN transmission in our DFT code (220 atoms): 3,597 s on 32 vCPUs (AMD EPYC).", "PBEsol transmission in our DFT code (220 atoms): 3,228 s on 32 vCPUs (Intel Xeon).", "LAK transmission in our DFT code, in which at least one calculation stopped for want of memory (220 atoms): 415 s on 32 vCPUs (AMD EPYC).", "LAK transmission in our DFT code (220 atoms): 349 s on one H100.", "PBEsol+SOC transmission in our DFT code (220 atoms): 1,153 s on one H100."]}